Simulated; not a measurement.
{"formula": "LiPtCd2", "space_group": "Fm-3m", "property": "plasma frequency and Fermi velocity", "method": {"name": "r²SCAN", "program": "The DFT code and BoltzTraP2 26.3.1", "known_error": "In our tests on 28 metals, its plasma frequencies missed the measured ones by 13% in the median and were mostly too high, most of all in the magnets Fe and FeSn, at 1.7 and 2.6 times the measured."}, "notes": ["BoltzTraP2 interpolated the bands from 104 irreducible k-points. The sums over the Fermi surface are at 300 K, without spin–orbit coupling. The plasma frequency is Drude's, unscreened. All electrons are taken to have one mean free path λ, which isn't calculated. Correlations that make electrons heavier are left out."], "structure": {"cell": {"a": 6.49}, "sites": [["Li", "4a", 0, 0, 0], ["Pt", "4b", 0.5, 0.5, 0.5], ["Cd", "8c", 0.25, 0.25, 0.25]], "relaxed_in": "r²SCAN", "starting_structure": "a calculated one from the Open Quantum Materials Database"}, "values": {"plasma_frequency_eV": 7.74, "rms_fermi_velocity_1e5_m_per_s": 11.3, "resistivity_times_mean_free_path_1e-16_ohm_m2": 9.59}, "ground_state": {"method": "r²SCAN", "program": "dft", "energy_above_hull_meV_per_atom": 0, "magnetic_order": "none"}, "notes_on_the_results": {"notes": ["On their own k-mesh, these sums have 0.31 states per eV and atom at the Fermi level."]}, "run_times": {"this_property": ["r²SCAN single point with band energies, 3 runs (4 atoms, 9×9×9 k-mesh): from 3 s (bands at 47 k-points) to 6 s (bands at 320 k-points) on 4 vCPUs (AMD EPYC), summing to 13 s.", "BoltzTraP2, band interpolation and Boltzmann transport, 2 runs (4 atoms, 3 bands): 6 s (47 irreducible k-points) and 6 s (104 irreducible k-points) on 4 vCPUs (AMD EPYC).", "Together these used 1.7 vCPU-minutes."]}}